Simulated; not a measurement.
{"formula": "Ba2Pd2Al", "space_group": "Fdd2", "property": "orbital make-up of the electronic states", "method": {"name": "r²SCAN, with Löwdin's projections of the states", "program": "our DFT code", "known_error": "In our tests on 61 crystals, our DFT code and VASP agreed within 0.05 eV on a centre and 1 point on a share nine times in ten, but another choice of orbitals often changes a share by 10 to 60% of itself, and typically moves a centre by 0.1 eV, or by 0.3 for an early metal's d and 0.7 for a metal's p."}, "notes": ["Our DFT code projects the states on free atoms' orbitals, made orthogonal by Löwdin's method, and our own script averages over energy, so counts and shares are approximate.", "A shell's centre is the mean energy of the middle 80% of its filled states, over all its element's atoms, and its marks are the means around their 10% and 90% points. Its count includes its share of the bonds, so a formally empty shell has one too.", "Energies are from the Fermi level, and states are counted down to −12 eV, or −17 for Ba 5p and Al 3p. A shell may have gaps between its marks, so its centre is a mean and needn't be a level. Weight in a distant band can pull a mark far out, and the centre too.", "Densities of states are of both spins, and are converged to about 5%, except beside narrow peaks and in dips. Those at the Fermi level are averaged over about 0.1 eV, so beside a steep edge they take in its tail.", "The rest of the states lies in shells that aren't named, such as most elements' outer s, or in no orbital, as between the atoms. Most metals' empty p shells aren't projected on, so their neighbours' counts and shares take in part of that weight.", "The empty d shell of Ba is projected on for the shares, and not for the counts.", "The d shell of Ba is wide enough to take in part of the neighbours' states, so its weight at the Fermi level can be too high.", "These states are calculated without spin–orbit coupling, which would split Ba 5p."], "caution": "The crystal's structure or ground state is in some doubt; see the notes after the results.", "values": {"filled_shells": {"Ba 5p": {"electrons_per_atom": 6.0, "centre_eV": -13.95, "lower_mark_eV": -14.4, "upper_mark_eV": -13.6}, "Pd 4d": {"electrons_per_atom": 9.6, "centre_eV": -2.91, "lower_mark_eV": -3.7, "upper_mark_eV": -2.3}, "Al 3p": {"electrons_per_atom": 2.6, "centre_eV": -1.86, "lower_mark_eV": -4.9, "upper_mark_eV": -0.1}}, "states_at_the_fermi_level_per_eV_per_atom": 0.64, "mean_states_per_eV_per_atom_in_ranges_from_the_fermi_level": {"−1.5 to 0 eV": 0.44, "−0.3 to 0 eV": 0.72, "0 to 0.3 eV": 0.54, "0 to 1.5 eV": 0.65}, "shares_at_the_fermi_level_percent": {"Al 3p": 36, "Ba 5d": 33, "Pd 4d": 16, "the rest": 14}, "states_at_the_fermi_level_per_eV_per_atom_of_its_element": {"Ba 5d": 0.54, "Pd 4d": 0.26, "Al 3p": 1.16}}, "structure": {"cell": {"a": 11.023, "b": 15.727, "c": 6.306}, "sites": [["Ba", "16b", 0.0796, 0.1995, 0], ["Pd", "16b", 0.0925, 0.13, 0.4899], ["Al", "8a", 0, 0, 0.2872]], "relaxed_in": "r²SCAN", "starting_structure": "a calculated one, made by putting other elements into a structure from the Materials Project or the Crystallography Open Database and relaxing it with the learned potential PET-OMat"}, "ground_state": {"method": "r²SCAN", "program": "our DFT code", "energy_above_hull_meV_per_atom": 32, "magnetic_order": "none"}, "notes_on_the_results": {"notes": ["Within 1.5 eV of the Fermi level the density of states, per eV and atom and averaged over about 0.1 eV, is highest (0.92) at +0.80 eV. Within 1.5 eV of the Fermi level it is lowest (0.12) at −1.35 eV.", "The remaining notes are on the crystal's structure and ground state.", "Another structure of this formula, one from Alexandria in space group R-3m, lies 21 meV per atom below the crystal."]}, "run_times": {"this_property": ["Our DFT code, r²SCAN single point with density of states, 2 runs (10 atoms, 7×7×7 k-mesh, 13×13×13 k-mesh for the density of states): 73 to 75 s each on 16 vCPUs.", "Of these, the runs added for the analysis of the shells (methods run: r²SCAN) used 20 vCPU-minutes.", "Of these, the runs added for the analysis of the Fermi level (methods run: r²SCAN) used 19 vCPU-minutes.", "A calculation may also rest on runs that weren't added for it."]}}